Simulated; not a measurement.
{"formula": "U2Nb3Ge4", "space_group": "Pnma", "property": "altermagnetism and spin splitting", "method": {"name": "r²SCAN", "program": "The DFT code and BoltzTraP2 26.3.1", "known_error": "Its classing of a given order agreed with a second analysis for all 137 antiferromagnets in our tests, and r²SCAN overstated the largest splitting by 40% in the one metal that we set against photoemission (Yang et al., arXiv:2405.12575)."}, "notes": ["These values belong to the calculated collinear order, which may well not be the real one, and another order would have others.", "The remaining notes are on the crystal's structure and ground state.", "A partly filled 5f shell has several states in r²SCAN, and a calculation can end in one that is up to 0.1 eV per atom above the lowest, with another gap and another ranking of the magnetic orders. In our tests, r²SCAN's volumes for metals with moments on uranium ran from 4% too small to 7% too large.", "The moments on uranium are the spins alone, without the orbital moment, which opposes the spin and is usually as large or larger. The real moments on uranium, and their order, may be quite different, and in many such metals they vanish.", "DFT can miss strong correlation in the 5f bands of uranium, so the real states at the Fermi level may be quite different.", "r²SCAN can give a metal moments that are too large, or that the real one lacks, and can choose the wrong order."], "structure": {"cell": {"a": 7.032, "b": 13.566, "c": 7.222}, "sites": [["U", "8d", 0.0045, 0.0926, 0.1678], ["Nb", "4c", 0.1668, 0.25, 0.5064], ["Nb", "8d", 0.1615, 0.6253, 0.3282], ["Ge", "4c", 0.0411, 0.25, 0.8712], ["Ge", "4c", 0.3051, 0.25, 0.134], ["Ge", "8d", 0.1688, 0.0441, 0.5398]], "relaxed_in": "r²SCAN", "starting_structure": "a calculated one from the Materials Project"}, "values": {"is_altermagnet": true, "largest_spin_moment_within_a_sphere_μB": 2.21, "wave_type": "d", "mean_splitting_in_the_top_1_eV_of_filled_states_eV": 0.013, "mean_splitting_in_the_bottom_1_eV_of_empty_states_eV": 0.021, "largest_splitting_in_those_filled_states_eV": 0.113, "largest_spin_polarisation_of_a_current_percent": null, "is_clearly_below_other_sorts_of_order": null, "best_other_order_less_best_altermagnet_meV_per_magnetic_atom": 4.7}, "ground_state": {"method": "r²SCAN", "program": "dft", "energy_above_hull_meV_per_atom": 0, "magnetic_order": "antiferromagnetic"}, "notes_on_the_results": {"notes": ["In the calculated order, spins are parallel out to 3.71 Å, and opposed in all of the U–U pairs at 4.27 Å and in none at 5.42 Å. The real crystal's pattern can be another.", "It is an altermagnet, of d-wave type. No translation or inversion takes one spin's atoms to the other's, but a twofold screw rotation does. So the two spins' bands are split, with a sign that changes across two surfaces through Γ. Of the orders that were searched, the best that isn't an altermagnet lies 8.4 meV per U higher. An order that alternates from cell to cell is no altermagnet. For each of the 7 distinct ways to double the cell, the one that is most like this order was also run, with no atom moved from this order's own relaxed structure. The lowest of those, which alternates across the (010) planes, lies 4.7 meV per U higher. The energy that is given for the best other order counts the lowest of the doubled cells too.", "The splittings leave out spin–orbit coupling, and are between each band and the same band of the other spin at its k-point. A mean splitting is over a mesh of 251 k-points that is skewed to keep off the planes where symmetry allows no splitting. The largest splitting found in the top 1 eV of the filled states is 0.11 eV, between −0.02 and +0.09 eV from the Fermi level, at a point near k = (0.3, 0.31, 0.25). Bands are paired in order of energy, which understates a splitting where they cross. By BoltzTraP2, at 300 K and with one relaxation time for both spins, a current is polarised by 2% at most, which is less than the k-mesh resolves. Here k is in the reciprocal axes of the conventional cell."]}, "run_times": {"this_property": ["r²SCAN single point with band energies (36 atoms, 144 k-points, bands at 125 k-points, spin-polarised): 2.7 min on 16 vCPUs (AMD EPYC).", "BoltzTraP2, band interpolation and Boltzmann transport for one spin (36 atoms, 23 bands, 102 irreducible k-points): 2 s on 16 vCPUs (Intel Xeon).", "r²SCAN single point, 8 runs (spin-polarised): from 50 s (36 atoms, 64 k-points) to 6.3 min (72 atoms, 32 k-points) on 16 vCPUs (AMD EPYC), summing to 29 min.", "Together these used 8.4 vCPU-hours."]}}